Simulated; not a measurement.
{"step": "HBr* + O* → OH* + Br*", "face": "Mo₅Si₃(110)", "about": "Part of a network of reactions for the thermal atomic layer deposition of Mo5Si3 on itself. The slab was cut from the crystal at rev-vdW-DF2's lattice (a = 9.661, c = 4.905 Å), and is 6.8 Å thick, with its lowest 39% of atoms held and Si outermost. In rev-vdW-DF2 it had the lowest surface energy of 18 endings of 3 low-index faces that aren't polar, each in its smallest cell, at chemical potentials midway between those of the film's equilibria with its two neighbouring solids. In rev-vdW-DF2's tests of this slab with Cl, CO and an adatom, a finer k-mesh than the energies' moved an energy of adsorption by up to 0.01 eV (0.7%), a wider cell (where the site was the same) by 0.010 eV (0.5%), and more held layers by 0.11 eV (5.8%), where the percentages are of those energies' mean size.", "method": "Plane-wave PAW DFT in our DFT code. rev-vdW-DF2 made the structures and vibrations, from starts that learned potentials proposed, and r²SCAN+rVV10, optB88-vdW and RPBE are single points on those structures. optB88-vdW is close kin to rev-vdW-DF2, so their agreement shows little, and RPBE has no dispersion, so it binds large fragments too weakly. A star marks what is adsorbed. Each fragment is alone in its cell on a clean face, where a film that grows is crowded and rough. Energies are electronic, with no zero-point energy unless they say so. The slab is Mo30Si24, with its lowest 21 atoms held, in a cell of 1.01 nm² by 22.5 Å, with a dipole correction. Its k-mesh is 2×2 shifted for structures and 3×3 for energies, which are extrapolated from a Gaussian smearing of 0.2 eV. Each energy had a search for lower electronic states. rev-vdW-DF2's also tested for a magnet, and the other methods have spin only where it found one. Wavenumbers are with the slab held still, so by the reduced mass the stretch of a bond to one of its atoms is too low, by up to about half where that atom is much the lighter. Reactants and products are each at their lowest found, and apart, from runs that aren't among those timed here. Atoms count as bonded within 1.22 times the sum of their covalent radii plus 0.1 Å, and hollows of different stacking aren't told apart.", "search": "The learned potential PET-MAD began 18 scans and 40 guesses with the bonds half made, and refined the lowest, which it also tried at 24 other places. Another learned potential climbed from 32 copies of the lowest tops. DFT tried 3 of the lowest paths, and a lower one may exist. Moves between sites and conformers are taken to be faster than the step. One calculator jumped between all these structures, which is the likely cause of any warning on its trajectory's energy.", "known_errors": ["Against 15 barriers of small molecules on Ru, Rh, Ir and NiAl, derived from measurements (three are those of functionals that match molecular beams, one of them RPBE), the mean absolute error was 0.41 eV (46% of the mean size) in rev-vdW-DF2, 0.50 (55%) in r²SCAN+rVV10, 0.35 (39%) in optB88-vdW and 0.16 (18%) in RPBE. On average rev-vdW-DF2 put the 7 from the gas 0.56 eV (77%) too low, the 5 splittings on the surface 0.29 eV (31%) too low and the 3 recombinations 0.28 eV (22%) too high. In rev-vdW-DF2, 29 differences between them of over 0.2 eV (0.87 on average) were 58% off, and 86% had the right sign. So rev-vdW-DF2 missed our pass mark (0.2 eV and 25%, with differences under 50% off and 85% right in sign). RPBE met it. Trends between faces are barely tested. No measured case had a halogen, a precursor or a large ligand, or was on Mo or a silicide.", "A random 162 steps were searched again on PET-MAD alone, about three times as hard and from another seed. In rev-vdW-DF2 its top was over 0.1 eV lower (about 14% of a typical barrier) in 24, and that much higher in 11. Only 10 of the lower ones were converged saddles that lead to the products, and those were at most 0.5 eV lower.", "As a test of the program alone, VASP made r²SCAN+rVV10 single points on the same structures for 1099 steps of smaller fragments without spin. Its barriers differed from our DFT code's by a mean 0.004 eV (0.6% of their mean size), and by at most 0.03."], "outcome": "The top is a saddle that was converged on DFT's forces, with a negative curvature along its mode. DFT relaxations from its two sides gave the structures before and after it. Those could stop at 0.05 eV/Å, so either may be a shelf and no true minimum.", "top_above_the_reactants_eV": {"rev-vdW-DF2": 0.04, "r²SCAN+rVV10": 0.05, "optB88-vdW": 0.06, "RPBE": 0.09, "range": "0.05 eV, of values near zero (0.02 eV without RPBE)"}, "reaction_energy_eV": {"rev-vdW-DF2": -1.3, "r²SCAN+rVV10": -1.42, "optB88-vdW": -1.29, "RPBE": -1.23, "range": "0.19 eV, 15% of their mean size (0.13 eV without RPBE)", "signs": "agree"}, "rates": {"about": "By transition-state theory, at kT/h over the highest in free energy of the top and the two sides, with no tunnelling, diffusion or count of equivalent paths. Where two fragments meet, a constant is per site, and is to be multiplied by both coverages. The adsorbate's atoms vibrate harmonically on a rigid slab, with imaginary modes and those under 50 cm⁻¹ raised to that, which understates the entropy of what is loosely bound.", "°C": [200, 300, 400], "forward": {"rev-vdW-DF2_zero_point_change_to_the_top_eV": 0.0, "rev-vdW-DF2_prefactor_over_the_top_at_300_°C_per_s": "1.5e+12", "log10_rate_constant_per_s": {"rev-vdW-DF2": [11.7, 11.8, 11.9], "r²SCAN+rVV10": [11.6, 11.7, 11.8], "optB88-vdW": [11.5, 11.6, 11.7], "RPBE": [11.2, 11.4, 11.5], "range": [0.5, 0.4, 0.4], "range_without_RPBE": [0.2, 0.2, 0.2]}}, "backward": {"rev-vdW-DF2_zero_point_change_to_the_top_eV": -0.17, "rev-vdW-DF2_prefactor_over_the_top_at_300_°C_per_s": "7.6e+12", "log10_rate_constant_per_s": {"rev-vdW-DF2": [0.3, 2.5, 4.1], "r²SCAN+rVV10": [-1.0, 1.5, 3.2], "optB88-vdW": [0.2, 2.4, 4.0], "RPBE": [0.6, 2.7, 4.3], "range": [1.6, 1.2, 1.1], "range_without_RPBE": [1.3, 1.0, 0.9]}}}, "in_rev-vdW-DF2": {"apart": {"HBr*": "no bond to the slab", "O*": "O to 2 Mo and 1 Si", "Br*": "Br to 2 Mo", "OH*": "O to 2 Mo"}, "along_the_path": {"before": {"eV_against_the_top_on_the_structures_mesh": -0.05, "parting_Br1–H2_Å": 1.47, "forming_H2–O3_Å": 1.76, "bonded": "O to 2 Mo and 1 Si"}, "top": {"eV_against_the_top_on_the_structures_mesh": 0.0, "parting_Br1–H2_Å": 1.61, "forming_H2–O3_Å": 1.34, "bonded": "O to 2 Mo and 1 Si"}, "after": {"eV_against_the_top_on_the_structures_mesh": -0.45, "parting_Br1–H2_Å": 2.77, "forming_H2–O3_Å": 0.98, "bonded": "Br to 1 Si; O to 2 Mo and 1 Si"}}, "at_the_top": {"bonds_to_the_slab_Å": {"O3–Si(s)": [1.79], "O3–Mo(s)": [2.18, 2.19]}, "own_bonds_Å": {"Br1–H2": 1.61}, "bader_charge_e": -1.36, "bader_charges_e": {"Br1": -0.41, "H2": 0.39, "O3": -1.34}, "work_function_eV": {"clean": 4.92, "with_it": 5.34}, "d_band_centre_of_the_bonded_atoms_when_clean_eV": -0.32, "largest_move_of_a_slab_atom_Å": 0.12, "wavenumbers_cm-1": "344i 29 62 161 352 403 754 883 937", "structure_Å": "Br1 0.00 0.00 2.58; H2 0.97 0.50 1.39; O3 1.56 0.79 0.22; Si(s) 0.55 1.77 -0.88; Mo(s) 3.40 1.04 -0.95; Mo(s) 1.50 -1.01 -1.00"}}, "run_times": ["a search for a fragment's poses with the learned potential PET-MAD (56 atoms): 167 s on 16 vCPUs (Intel Xeon).", "a search for a step's saddles with the learned potential PET-MAD (57 atoms): 758 s on 16 vCPUs (AMD EPYC).", "rev-vdW-DF2 search for a saddle and its ends in our DFT code, with the learned potential PET-MAD choosing the steps, 2 runs (57 atoms): 418 to 480 s each on 16 vCPUs (AMD EPYC, Intel Xeon).", "rev-vdW-DF2 relaxation of a slab in our DFT code (54 atoms): 20 s on 16 vCPUs (AMD EPYC).", "rev-vdW-DF2 single point on a slab in our DFT code, with a search for lower electronic states, 3 runs (54 to 57 atoms): 14 to 130 s each on 16 vCPUs (AMD EPYC, Intel Xeon).", "r²SCAN+rVV10 single point on a slab in our DFT code, with a search for lower electronic states, 2 runs (54 to 57 atoms): 103 to 105 s each on 16 vCPUs (AMD EPYC, Intel Xeon).", "optB88-vdW single point on a slab in our DFT code, with a search for lower electronic states, 2 runs (54 to 57 atoms): 19 to 71 s each on 16 vCPUs (AMD EPYC, Intel Xeon).", "RPBE single point on a slab in our DFT code, with a search for lower electronic states, 2 runs (54 to 57 atoms): 16 to 26 s each on 16 vCPUs (AMD EPYC, Intel Xeon).", "searches for saddles and their ends with a learned potential, and not DFT (57 atoms): 19 s on one shared H100.", "rev-vdW-DF2 force constants of an adsorbate by finite differences in our DFT code (57 atoms): 233 s on 16 vCPUs (AMD EPYC)."]}